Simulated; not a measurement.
{"formula": "Co7Ga3", "space_group": "C2/m", "property": "Bader charges", "method": {"name": "r²SCAN, with Bader's analysis of the density", "program": "our DFT code", "known_error": "In our tests on over 100 crystals, our DFT code's and VASP's mean charges of an element differed by 0.01 e in the median, and by about 0.3 e at most, in perchlorates, where our DFT code's match a calculation with all the electrons."}, "notes": ["Sites are numbered by element in the order of the structure's list, and are given only where an element's atoms differ by 0.05 e or more.", "A Bader charge is not an oxidation state: in a salt it's usually smaller, and in an alloy it also counts how the atoms share the space.", "Our own script averages the atoms' charges, and gives any maximum of the density on a bond between two like atoms of a non-metal or metalloid to those atoms.", "Electrons between the atoms, as in an electride, count as an atom's unless the density has a maximum there.", "The remaining notes are on the crystal's structure and ground state.", "r²SCAN puts the magnetic metals Cr, Fe and Co too low in energy beside many of their compounds, so one that has been made can seem unstable, most of all where that element is among its competing phases.", "r²SCAN can give a metal moments that are too large, or that the real one lacks, and can choose the wrong order."], "structure": {"cell": {"a": 13.355, "b": 4.021, "c": 4.935, "beta": 119.31}, "sites": [["Co", "2a", 0, 0, 0], ["Co", "4i", 0.2001, 0, 0.5972], ["Co", "4i", 0.4024, 0, 0.1991], ["Co", "4i", 0.4003, 0, 0.6997], ["Ga", "2c", 0, 0, 0.5], ["Ga", "4i", 0.2014, 0, 0.1087]], "relaxed_in": "r²SCAN", "starting_structure": "a calculated one from the Open Quantum Materials Database"}, "values": {"mean_charges_e": {"Co": -0.1, "Ga": 0.24}, "charges_of_unlike_sites_e": {"Co1": -0.13, "Co2": -0.21, "Co3": -0.19, "Co4": 0.11}, "mean_basin_volumes_Å3": {"Co": 11.5, "Ga": 11.7}}, "ground_state": {"method": "r²SCAN", "program": "our DFT code", "energy_above_hull_meV_per_atom": 4, "magnetic_order": "ferromagnetic"}, "run_times": {"this_property": ["Our DFT code, r²SCAN single point with Bader charges (10 atoms, 800 k-points, spin-polarised): 80 s on 16 vCPUs (AMD EPYC)."]}}